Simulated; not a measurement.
{"formula": "SrPbMo2O8", "space_group": "I-4m2", "property": "effective masses", "method": {"name": "r²SCAN without spin–orbit coupling or phonons, as the bare bands' conductivity masses, averaged over each edge's carriers at 300 K", "program": "The DFT code and BoltzTraP2 26.3.1", "known_error": "In our tests against HSE06 with spin–orbit coupling, r²SCAN's mean masses were 8% off for the electrons of 12 semiconductors and 13% off for the holes of nine, which were mostly too light."}, "notes": ["A carrier's mass is the harmonic mean over directions.", "The distance to the next band is the least at one k-point, among the states within 0.1 eV of the edge.", "Spin–orbit coupling on its heavy atoms can change the masses markedly.", "Coordinates of k are in the reciprocal axes of the conventional cell.", "The remaining notes are on the crystal's structure and ground state.", "In a wide-gap oxide of Ti, V, Nb, Ta, Mo or W, the gap in r²SCAN is typically 0 to 15% below the measured edge of absorption, by our tests."], "caution": "Some of these results are doubtful; see the notes after them.", "structure": {"cell": {"a": 7.701, "c": 6.863}, "sites": [["Sr", "2a", 0, 0, 0], ["Pb", "2c", 0, 0.5, 0.25], ["Mo", "2b", 0, 0, 0.5], ["Mo", "2d", 0, 0.5, 0.75], ["O", "8i", 0.18, 0, 0.6599], ["O", "8i", 0.3184, 0, 0.0921]], "relaxed_in": "r²SCAN", "starting_structure": "a calculated one from the Alexandria database"}, "values": {"electron_mass_mₑ": 2.0, "electron_masses_by_direction_mₑ": {"in the ab plane": 2.3, "along c": 1.6}, "electron_density_of_states_mass_mₑ": 2.0, "effective_density_of_conduction_states_at_300_K_per_cm3": 7e+19, "conduction_bottom_at": "Γ", "distance_to_the_next_conduction_band_eV": 0.39, "hole_mass_mₑ": 2.1, "hole_masses_by_direction_mₑ": {"in the ab plane": 3.8, "along c": 1.1}, "hole_density_of_states_mass_mₑ": 4.5, "effective_density_of_valence_states_at_300_K_per_cm3": 2.4e+20, "valence_top_at": "zone-boundary point k = (1, 0, 0)", "distance_to_the_next_valence_band_eV": 0.54}, "ground_state": {"method": "r²SCAN", "program": "dft", "energy_above_hull_meV_per_atom": 41, "magnetic_order": "none"}, "notes_on_the_results": {"notes": ["With spin–orbit coupling the conduction bottom is at a point near k = (0.09, 0.08, 0.58), so the electrons' masses may differ from these."]}, "run_times": {"this_property": ["r²SCAN single point with band energies (12 atoms, 45 k-points, bands at 36 k-points): 16 s on 4 vCPUs (Intel Xeon).", "r²SCAN single point with band energies, 4 runs (12 atoms, 45 k-points): from 10 s (bands at 199 k-points) to 30 s (bands at 320 k-points) on 16 vCPUs, summing to 84 s.", "BoltzTraP2, band interpolation and Boltzmann transport (12 atoms, 4 bands, 450 irreducible k-points): 5 s on 4 vCPUs (Intel Xeon).", "Together these used 24 vCPU-minutes."]}}